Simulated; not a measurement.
{"formula": "Sr3TeS2", "space_group": "P-3m1", "property": "relaxed structure and formation energy", "method": {"name": "r²SCAN+rVV10", "program": "dft", "known_error": "On compounds with a large volume per atom in our tests, it missed measured formation enthalpies by 0.06 eV per atom and volumes by 1.7% on average. Its competing phases and elements may have used any of our builds. Put on one zero, their energies agreed within 0.13 meV per atom in nine of ten, but about one magnetic run in fifty ended in another state."}, "notes": ["A learned potential took the relaxation's first steps, and DFT finished it. No distortion of lower symmetry was looked for, except any that an order of spins or orbitals brings, so the crystal may be unstable against one.", "The values with spin–orbit coupling rest on a further run, with no atom moved. All the others leave it out.", "The hull is built from a list of measured and predicted phases of these elements, in the same method. Most of those were relaxed by a learned potential and then loosely by DFT, which in a few left the potential's cell as it was.", "A label such as Sr1 counts that element's sites, in the structure's order.", "The formation energy is relative to fcc Sr (ferromagnetic in r²SCAN+rVV10, unlike the real metal; the moments lower that metal by about 8 meV per Sr atom), trigonal Te and orthorhombic S₈.", "Our list of phases has no other structure of this formula, so none was compared.", "The gap in r²SCAN+rVV10 is typically 20 to 30% too narrow, by our tests.", "With spin–orbit coupling a gap in r²SCAN+rVV10 is usually too narrow, so it needn't be nearer the real one than the gap without."], "structure": {"cell": {"a": 4.396, "c": 10.84}, "sites": [["Sr", "1a", 0, 0, 0], ["Sr", "2d", "1/3", "2/3", 0.3116], ["Te", "1b", 0, 0, 0.5], ["S", "2d", "1/3", "2/3", 0.8441]], "relaxed_in": "r²SCAN+rVV10", "before_relaxation": {"source": "a calculated one from the Open Quantum Materials Database", "space_group": "P-3m1", "cell": {"a": 4.42, "c": 10.92}, "sites": [["Sr", "1a", 0, 0, 0], ["Sr", "2d", "1/3", "2/3", 0.3114], ["Te", "1b", 0, 0, 0.5], ["S", "2d", "1/3", "2/3", 0.8442]]}}, "values": {"formation_energy_eV_per_atom": -2.303, "energy_above_hull_meV_per_atom": 37, "cohesive_energy_eV_per_atom": 4.72, "band_gap_eV": 1.89, "gap_is_direct": false, "least_direct_gap_eV": 2.49, "density_g_per_cm3": 4.16, "volume_Å3_per_atom": 30.24, "magnetic_order": "none", "formation_energy_with_spin_orbit_eV_per_atom": -2.3, "band_gap_with_spin_orbit_eV": 1.65, "least_direct_gap_with_spin_orbit_eV": 2.43, "dimensions_of_bonding": 3, "is_polar": false, "nearest_neighbours_Å": {"Sr–S": 3.05, "Sr–Te": 3.26}, "neighbours": {"Sr1": "6 S at 3.05 Å [SrS₆ octahedron]", "Sr2": "3 S at 3.05 Å and 3 Te at 3.26 Å [SrS₃Te₃ octahedron, angles 85 to 92°]", "Te": "6 Sr at 3.26 Å", "S": "6 Sr at 3.05 Å"}, "lowest_mixture_of_other_formulas": [{"formula": "SrS", "space_group": "Fm-3m", "share_of_atoms": 0.667, "formation_energy_eV_per_atom": -2.489, "structure_is_from": "the Materials Project"}, {"formula": "SrTe", "space_group": "Fm-3m", "share_of_atoms": 0.333, "formation_energy_eV_per_atom": -2.04, "structure_is_from": "the Materials Project"}], "energy_above_that_mixture_meV_per_atom": 37}, "notes_on_the_results": {"notes": ["Through its 6 S, Sr1 shares edges with 12 Sr, and corners with 6 Sr (Sr–S–Sr 180°). Through its 3 Te and 3 S, Sr2 shares edges with 12 Sr, and corners with 6 Sr (Sr–S/Te–Sr 180°).", "No moments survive from a start with parallel spins.", "The band gap is indirect, from Γ to M. The least direct gap lies at M."]}, "run_times": {"relaxation_and_ground_state": ["The learned potential PET-MAD, first guess at the structure, which DFT may not use (6 atoms): 14 s on 4 vCPUs (AMD EPYC).", "r²SCAN+rVV10 single point, 3 runs (6 atoms): from 7 s (50 k-points) to 9 s (243 k-points) on 4 vCPUs (AMD EPYC), summing to 25 s.", "r²SCAN+rVV10 relaxation (6 atoms, 75 k-points, 4 steps): 8 s on 4 vCPUs (AMD EPYC).", "r²SCAN+rVV10 single point with band energies, 2 runs (6 atoms, 81 k-points): 8 s (bands at 11 k-points) and 12 s (bands at 58 k-points) on 4 vCPUs (AMD EPYC).", "r²SCAN+rVV10+SOC single point with band energies (6 atoms, 50 k-points, bands at 8 k-points): 13 s on 4 vCPUs (AMD EPYC).", "r²SCAN+rVV10+SOC single point with band energies (6 atoms, 50 k-points, with a search for the band edges over many further k-points): 6 s on 16 vCPUs (AMD EPYC).", "Together these used 6.9 vCPU-minutes."]}}